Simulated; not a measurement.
{"formula": "Tl2CaCeS4", "space_group": "P2/m", "property": "refractive index and optical absorption", "method": {"name": "r²SCAN+rVV10 by independent particles, moved to HSE06's gap, without excitons, local fields, phonons or spin–orbit coupling", "program": "dft", "known_error": "In our tests on 54 crystals with direct gaps over 1.2 eV, it missed the refractive index measured below the gap by 3% on average, while Abbe numbers were about a quarter too high, and absorption near the edge was often only half the measured."}, "notes": ["The onsets share the error of HSE06's gap. In our three tests on gaps that end in an empty f level, HSE06 without spin–orbit coupling lay 0 to 1.1 eV above the measured optical gap.", "Coordinates of k are in the reciprocal axes of the conventional cell.", "The remaining notes are on the crystal's structure and ground state.", "r²SCAN leaves the 4f electron of trivalent Ce at the Fermi level, which can make an insulator a metal. A partly filled 4f shell has several states in r²SCAN, and a calculation can end in one that is up to 0.1 eV per atom above the lowest.", "With spin–orbit coupling a gap in r²SCAN+rVV10 is usually too narrow, so it needn't be nearer the real one than the gap without."], "caution": "Some of these results are doubtful; see the notes after them.", "structure": {"cell": {"a": 6.985, "b": 4.111, "c": 7.736, "beta": 107.71}, "sites": [["Tl", "1a", 0, 0, 0], ["Tl", "1e", 0.5, 0.5, 0], ["Ca", "1f", 0, 0.5, 0.5], ["Ce", "1g", 0.5, 0, 0.5], ["S", "2m", 0.2481, 0, 0.7021], ["S", "2n", 0.275, 0.5, 0.2969]], "relaxed_in": "r²SCAN+rVV10", "starting_structure": "a calculated one from the Alexandria database"}, "values": {"refractive_index_at_long_wavelengths": 2.62, "electronic_permittivity": 6.87, "refractive_index_at_589_nm": 3.0, "refractive_index_at_589_nm_by_polarisation": {"at 32° from a": 2.88, "along b": 2.92, "at 15° from c": 3.2}, "birefringence_at_long_wavelengths": 0.177, "birefringence_at_589_nm": 0.313, "abbe_number": null, "onset_of_direct_absorption_at_1_per_μm_eV": 1.95, "onset_above_band_gap_eV": 0.81, "onset_of_direct_absorption_at_10_per_μm_eV": 2.55, "direct_absorption_at_589_nm_per_μm": 2.2, "efficiency_of_an_ideal_solar_cell_0.5_μm_thick_by_direct_absorption_percent": 12.7}, "ground_state": {"method": "r²SCAN+rVV10", "program": "dft", "energy_above_hull_meV_per_atom": 30, "magnetic_order": "none"}, "notes_on_the_results": {"notes": ["Every transition is moved up by 0.99 eV, which makes the least direct gap 1.51 eV, as in HSE06. The band gap in HSE06 is 1.14 eV, and without phonons nothing is absorbed between the two.", "The transition across r²SCAN+rVV10's least direct gap, at the zone-boundary point k = (0, 0, 0.5), is forbidden or nearly so: its Kane energy 2|p|²/m is under 0.01 eV. The first transition at that point whose mean Kane energy is 1 eV or more lies 2.97 eV higher.", "Direct absorption that is under 1 per μm, but can still matter in a thick piece, begins at the least direct gap of 1.51 eV.", "Some polarisation reaches 1 per μm at 1.91 eV, and at 2.08 eV all of them do, a spread of 0.17 eV. The first polarisation lies at 18° from a and the last along b, 90° apart.", "Up to 9 eV, the mean ε₂, smoothed by 0.1 eV, has peaks of 5.6 at 3.2 eV and 11 at 5.8 eV.", "Light of 589 nm lies above the direct gap, so the index there is the real part of a complex one, which we haven't tested and which can change fast with the wavelength. The mean index rises by 0.2736 from 656 to 486 nm, for an Abbe number of 7.3, which doesn't count, since the crystal absorbs at or near those wavelengths.", "Sunlight (AM1.5G) offers 43.1 mA/cm² above the band gap of 1.14 eV, of which a film 500 nm thick on a mirror, with no reflection at its front, absorbs 16.9 by direct transitions. With only the radiative loss of a perfect absorber with that gap, a film's efficiency would be 12.7%. With so indirect a gap a real film also absorbs with a phonon's help, as silicon does, and could be far more efficient. That is as uncertain as the absorption near the edge.", "The shift exceeds the gap that it corrects, so the strength of the absorption near the edge is uncertain. If p, d or f levels of Tl form a band edge, spin–orbit coupling mixes them, which can brighten a weak or forbidden transition, though not one that parity forbids, and can shrink the spread between polarisations. r²SCAN+rVV10 misplaces the f levels of Ce, so the transitions from or to them are unreliable.", "Spin–orbit coupling, which is left out, narrows the least direct gap by 0.12 eV, and may move the onsets by as much.", "The remaining notes are on the crystal's structure and ground state.", "In r²SCAN+rVV10, a gap as narrow as this crystal's is often half the real one, or less.", "Its Ce comes out tetravalent, with no moment, which is doubtful in a compound without N, O, F or Cl: in our tests Ce was trivalent in all 30 such compounds that had a gap and a measured structure, though most of their formulas ask for that. So the real crystal, if it exists, may have moments on Ce, and then a narrower gap or none, whatever the method's usual error."]}, "run_times": {"this_property": ["HSE06 single point with band energies (8 atoms, 72 k-points, bands at 5 k-points): 2.6 min on 16 vCPUs (Intel Xeon).", "r²SCAN+rVV10 single point with independent-particle optics (8 atoms, 168 k-points, 84-point k-mesh for the optics, 92 bands, k·p interpolation between the k-points): 82 s on 4 vCPUs (Intel Xeon).", "r²SCAN+rVV10 single point with independent-particle optics (8 atoms, 168 k-points, 1 k-point for the optics, 30 empty bands): 58 s on 4 vCPUs (Intel Xeon).", "Together these used 51 vCPU-minutes."]}}